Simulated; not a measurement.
{"material": "amorphous SiO₂/largely crystalline HfO₂ with an oxide layer of 75% Nb and 25% B", "family": "dipole layers between amorphous silica and largely crystalline hafnia", "design": {"dopant": "Nb", "codopant": "B", "share": 25}, "added_cations_1e14_per_cm2": {"B": 1.81, "Nb": 5.44}, "method": "Learned potentials made this structure. NEP89 quenched the two films, and PET-MAD relaxed them, and then, with every mass set to 25 u, melted the middle of the stack at 5000 K, held it at 3200 K for 4.5 ps, cooled it to 1400 K in 9 ps and then to 100 K, and relaxed it. r²SCAN at 500 eV (PAW, Γ point, dipole correction) then relaxed it for up to 12 steps, towards 0.12 eV/Å. Atoms tagged 0 stayed where the potentials put them, and those tagged 2 moved as one body. The undoped stacks' and crystalline oxides' values were calculated beforehand in the DFT code, with the same PAW files. A threshold shift is the vacuum step of a blank, which is the same stack with a layer of HfO₂, less this stack's.", "check_against_measurements": "This method missed its check: for six elements, differences between mean shifts were 0.32 V off, where 0.25 was allowed and predicting no change gives 0.44. That supports a large change's direction, and not its size. The other quantities are unchecked. No measured shift was compared for B. No measured shift was compared for Nb.", "limits": "There is no silicon channel, gate metal or fixed charge, and the layer was put at the interface by hand. The potentials have no explicit long-range electrostatics. PET-MAD's energies favour large dipoles more than r²SCAN's do, so it probably exaggerates differences between layers. The slab's free faces can set its gap. The melt's height is fixed by an assumed volume for each oxide, which the added thickness mostly repeats.", "note": "This is one small glass. Its step scatters from glass to glass by 0.6 to 1.2 V, depending on the layer, so only the mean of many is a prediction. A state's shares are as the DFT code divides it among the atoms, and another division would give other shares.", "zero_of_the_shifts": "The blank only adds HfO₂ to HfO₂, which should shift nothing, yet its vacuum step lies 0.26 ± 0.05 V from that of the stack with no layer, for an unknown cause. So the zero of these shifts is unsure by about that much, and those from the blank were mostly more negative than the measured ones. This layer's mean shift is negative from the blank and positive from the stack with no layer, so the calculation doesn't show which way it moves a threshold.", "threshold_shift_of_all_cells_V": {"mean": -0.247, "standard_error": 0.063, "cells": 122, "mean_from_the_stack_with_no_layer": 0.011}, "r2SCAN": {"vacuum_step_hafnia_less_silica_eV": -1.918, "slab_gap_eV": 3.703, "highest_filled_state_shares": {"Si": 0.02, "O": 0.95, "Hf": 0.01, "Nb": 0.02, "B": 0.0}, "lowest_empty_state_shares": {"Si": 0.0, "O": 0.32, "Hf": 0.07, "Nb": 0.6, "B": 0.0}, "threshold_shift_V": -0.165, "largest_force_left_eV_per_angstrom": 0.109, "dopants": {"B": {"effective_coordination_number": 2.98, "oxygen_bond_angstrom": 1.374, "share_of_its_oxygens_on_Si": 0.17, "share_of_its_oxygens_on_Hf": 0.5}, "Nb": {"effective_coordination_number": 4.74, "oxygen_bond_angstrom": 1.922, "share_of_its_oxygens_on_Si": 0.24, "share_of_its_oxygens_on_Hf": 0.62}}, "Si_O_Si_bridges": 43, "oxygens_on_one_Si": 10, "O_O_bonds": 0}, "structure_from_the_learned_potentials": {"cell_angstrom": [10.5, 10.5, 30.0], "elements": "Si Si Si O O Si O Si O O O O O Si O Si O Si O O O Si O O Si O O O O O Si Si Si O Si Si O Si O O O O Si O Si O O O O O Si Si O O O Si Si O O O Si O O Si O O O O O O O O Hf O O O Hf O O O O O O O O O O O Hf Hf O O O O Hf O Hf Hf Hf Hf Hf O O O O Hf O Hf O Hf Hf O O O O Hf O O Hf O Hf Hf Hf O O Hf Hf O Hf Hf O O O O Hf O O O O O O O O O O O Nb O Nb O O B Nb O O O O O O O O O O Nb O O Nb O B Nb", "tags": "10000010011110101010001000001111110011000001101000111111111011110110100012221221221222211111122111212121121212221121112221122111221221211122122111111111111111111111111111", "positions_angstrom": [[4.248, 6.212, 12.142], [4.351, 6.326, 9.07], [2.448, 8.462, 8.222], [2.838, 4.144, 6.382], [7.627, 9.33, 5.524], [5.653, 1.527, 7.971], [5.306, 0.585, 9.217], [7.677, 0.293, 6.218], [6.146, 0.677, 6.652], [10.048, 4.657, 12.995], [8.038, 7.112, 12.873], [3.737, 6.135, 10.583], [3.715, 7.6, 12.799], [7.079, 5.138, 6.324], [9.226, 10.216, 12.126], [1.261, 4.443, 6.631], [1.528, 3.32, 10.482], [0.442, 7.311, 6.572], [4.175, 9.501, 11.057], [1.574, 8.473, 6.838], [0.241, 3.421, 5.83], [9.214, 2.897, 6.146], [7.664, 4.652, 11.967], [8.537, 1.519, 5.487], [8.112, 7.9, 6.154], [5.745, 7.101, 8.912], [7.882, 7.853, 7.775], [10.353, 6.924, 8.023], [9.608, 3.896, 10.414], [0.782, 0.524, 10.605], [0.186, 7.458, 9.549], [9.824, 10.278, 10.624], [7.376, 6.201, 11.683], [0.47, 6.028, 10.309], [7.291, 6.694, 8.764], [4.309, 4.074, 7.06], [3.981, 5.032, 13.217], [6.437, 10.045, 14.48], [3.362, 9.729, 8.57], [4.557, 2.524, 7.372], [8.149, 4.062, 5.762], [8.451, 0.153, 7.636], [8.473, 1.536, 8.504], [9.75, 8.715, 10.105], [3.954, 0.02, 9.841], [7.405, 5.312, 7.916], [1.562, 8.29, 9.546], [3.285, 7.091, 8.136], [7.002, 2.208, 8.574], [9.685, 7.836, 5.72], [4.099, 9.156, 12.638], [9.069, 3.849, 11.952], [7.964, 6.609, 10.223], [10.234, 0.891, 17.004], [8.712, 2.348, 12.391], [8.914, 0.938, 13.151], [1.772, 1.789, 10.979], [8.931, 0.924, 9.908], [0.795, 9.527, 14.934], [4.376, 4.826, 8.494], [10.214, 4.939, 14.602], [5.827, 6.456, 11.837], [5.27, 4.636, 17.085], [0.538, 4.441, 9.822], [0.984, 4.418, 8.251], [3.16, 1.337, 10.307], [1.849, 1.834, 12.589], [9.368, 2.627, 7.744], [8.253, 10.006, 18.893], [7.318, 6.586, 5.589], [1.026, 5.926, 5.994], [5.529, 4.662, 6.134], [1.531, 9.839, 20.452], [3.898, 6.403, 22.69], [6.385, 1.157, 24.449], [3.898, 9.903, 22.692], [4.236, 4.685, 19.126], [6.427, 6.404, 22.492], [1.18, 6.399, 22.513], [5.367, 4.671, 20.839], [6.384, 4.654, 24.447], [3.586, 1.149, 24.51], [5.262, 8.179, 20.878], [8.825, 8.151, 24.513], [1.14, 4.65, 24.47], [6.385, 8.16, 24.442], [9.154, 2.896, 22.698], [7.932, 1.191, 20.654], [6.808, 9.998, 20.37], [4.117, 8.139, 19.223], [1.669, 8.113, 17.028], [0.14, 4.569, 20.663], [5.333, 6.522, 18.96], [6.427, 9.91, 22.488], [2.437, 6.4, 24.093], [6.093, 5.836, 14.78], [1.388, 6.298, 20.366], [7.07, 3.007, 20.479], [10.272, 1.148, 22.993], [9.558, 1.113, 19.122], [7.678, 9.901, 24.077], [2.598, 8.041, 20.533], [1.182, 9.901, 22.512], [7.61, 0.538, 14.004], [2.826, 6.245, 18.558], [2.436, 2.899, 24.092], [7.948, 4.825, 20.56], [10.269, 4.648, 22.995], [7.094, 8.699, 15.175], [7.678, 6.401, 24.08], [2.436, 9.9, 24.093], [9.154, 9.899, 22.696], [0.055, 8.186, 20.892], [0.132, 1.06, 20.854], [6.429, 2.899, 22.49], [1.699, 2.88, 20.434], [7.818, 8.223, 20.682], [2.703, 1.042, 20.662], [7.677, 2.897, 24.079], [3.585, 8.15, 24.509], [5.016, 4.653, 22.974], [4.331, 4.585, 15.198], [6.737, 6.484, 20.414], [1.182, 2.894, 22.511], [3.9, 2.902, 22.694], [9.276, 8.211, 19.205], [1.002, 2.832, 16.735], [8.922, 5.81, 15.159], [5.015, 8.154, 22.971], [5.017, 1.153, 22.973], [0.856, 2.306, 18.729], [1.141, 8.152, 24.47], [8.824, 4.647, 24.511], [0.039, 6.559, 18.924], [10.27, 8.151, 22.995], [2.957, 9.918, 18.826], [0.081, 4.516, 17.609], [10.366, 3.5, 15.276], [1.141, 1.152, 24.47], [8.827, 1.147, 24.512], [2.11, 1.498, 15.579], [9.155, 6.4, 22.701], [3.584, 4.652, 24.508], [9.398, 8.436, 16.997], [5.368, 1.227, 20.626], [8.091, 6.583, 18.806], [0.292, 9.524, 16.724], [2.566, 4.209, 16.409], [4.105, 0.948, 19.108], [4.499, 1.386, 17.307], [6.075, 3.365, 18.756], [4.926, 1.493, 15.985], [7.505, 6.906, 14.664], [2.994, 10.036, 13.407], [4.819, 2.632, 15.256], [3.583, 6.512, 15.794], [2.684, 4.708, 20.554], [5.57, 9.482, 13.239], [5.398, 9.795, 18.907], [3.414, 2.818, 19.129], [8.778, 2.974, 19.141], [0.917, 5.948, 15.068], [7.707, 4.528, 17.425], [9.194, 4.902, 18.775], [0.311, 9.74, 18.86], [5.494, 0.334, 15.509], [2.02, 6.301, 16.606], [10.224, 1.112, 14.047], [6.438, 4.172, 17.656], [1.571, 0.638, 14.074]]}, "structure_after_r2SCAN": {"cell_angstrom": [10.5, 10.5, 30.0], "elements": "Si Si Si O O Si O Si O O O O O Si O Si O Si O O O Si O O Si O O O O O Si Si Si O Si Si O Si O O O O Si O Si O O O O O Si Si O O O Si Si O O O Si O O Si O O O O O O O O Hf O O O Hf O O O O O O O O O O O Hf Hf O O O O Hf O Hf Hf Hf Hf Hf O O O O Hf O Hf O Hf Hf O O O O Hf O O Hf O Hf Hf Hf O O Hf Hf O Hf Hf O O O O Hf O O O O O O O O O O O Nb O Nb O O B Nb O O O O O O O O O O Nb O O Nb O B Nb", "tags": "10000010011110101010001000001111110011000001101000111111111011110110100012221221221222211111122111212121121212221121112221122111221221211122122111111111111111111111111111", "positions_angstrom": [[4.363, 6.265, 12.136], [4.351, 6.326, 9.07], [2.448, 8.462, 8.222], [2.838, 4.144, 6.382], [7.627, 9.33, 5.524], [5.653, 1.527, 7.971], [5.336, 0.57, 9.207], [7.677, 0.293, 6.218], [6.146, 0.677, 6.652], [10.206, 4.68, 12.963], [8.18, 7.202, 12.82], [3.793, 6.151, 10.604], [3.831, 7.649, 12.807], [7.079, 5.138, 6.324], [9.177, 10.253, 12.126], [1.261, 4.443, 6.631], [1.54, 3.346, 10.474], [0.442, 7.311, 6.572], [4.256, 9.534, 11.048], [1.574, 8.473, 6.838], [0.241, 3.421, 5.83], [9.214, 2.897, 6.146], [7.755, 4.727, 12.038], [8.537, 1.519, 5.487], [8.112, 7.9, 6.154], [5.745, 7.101, 8.912], [7.882, 7.853, 7.775], [10.353, 6.924, 8.023], [9.62, 3.911, 10.419], [0.8, 0.558, 10.76], [0.181, 7.472, 9.549], [9.842, 10.307, 10.654], [7.469, 6.262, 11.681], [0.479, 6.044, 10.306], [7.291, 6.694, 8.764], [4.309, 4.074, 7.06], [4.17, 5.072, 13.209], [6.582, 10.054, 14.474], [3.362, 9.729, 8.57], [4.557, 2.524, 7.372], [8.149, 4.062, 5.762], [8.451, 0.153, 7.636], [8.473, 1.536, 8.504], [9.773, 8.746, 10.122], [3.978, 0.022, 9.822], [7.405, 5.312, 7.916], [1.563, 8.296, 9.542], [3.285, 7.091, 8.136], [7.002, 2.208, 8.574], [9.685, 7.836, 5.72], [4.254, 9.193, 12.627], [9.145, 3.9, 11.98], [8.024, 6.612, 10.194], [10.61, 1.03, 16.996], [8.768, 2.413, 12.45], [9.012, 0.987, 13.168], [1.827, 1.832, 10.975], [8.994, 0.957, 9.896], [1.002, 9.616, 14.876], [4.376, 4.826, 8.494], [10.482, 5.006, 14.548], [5.927, 6.554, 11.806], [5.664, 4.716, 17.022], [0.544, 4.459, 9.817], [0.984, 4.418, 8.251], [3.154, 1.338, 10.222], [2.069, 1.95, 12.568], [9.368, 2.627, 7.744], [8.735, 10.167, 18.888], [7.318, 6.586, 5.589], [1.026, 5.926, 5.994], [5.529, 4.662, 6.134], [2.029, 9.982, 20.395], [4.458, 6.568, 22.654], [6.945, 1.322, 24.414], [4.458, 10.068, 22.656], [4.696, 4.841, 19.093], [6.987, 6.568, 22.457], [1.74, 6.564, 22.478], [5.893, 4.839, 20.795], [6.944, 4.819, 24.411], [4.145, 1.314, 24.474], [5.781, 8.342, 20.826], [9.385, 8.316, 24.477], [1.699, 4.815, 24.434], [6.945, 8.324, 24.407], [9.714, 3.061, 22.662], [8.446, 1.367, 20.629], [7.316, 10.169, 20.343], [4.63, 8.327, 19.173], [1.99, 8.168, 16.942], [0.675, 4.7, 20.653], [5.772, 6.673, 18.907], [6.987, 10.075, 22.453], [2.996, 6.565, 24.057], [6.389, 5.843, 14.694], [1.888, 6.43, 20.312], [7.569, 3.175, 20.426], [10.832, 1.313, 22.957], [10.039, 1.278, 19.097], [8.238, 10.066, 24.042], [3.112, 8.175, 20.456], [1.741, 10.066, 22.476], [7.754, 0.597, 14.098], [3.197, 6.297, 18.49], [2.996, 3.064, 24.057], [8.465, 5.001, 20.498], [10.829, 4.813, 22.96], [7.256, 8.727, 15.186], [8.237, 6.566, 24.044], [2.996, 10.065, 24.058], [9.714, 10.064, 22.66], [0.585, 8.358, 20.853], [0.654, 1.22, 20.812], [6.989, 3.064, 22.454], [2.185, 3.05, 20.395], [8.317, 8.373, 20.666], [3.21, 1.188, 20.622], [8.237, 3.062, 24.043], [4.145, 8.315, 24.473], [5.576, 4.818, 22.938], [4.645, 4.619, 15.148], [7.209, 6.637, 20.361], [1.742, 3.059, 22.475], [4.46, 3.066, 22.658], [9.749, 8.364, 19.199], [1.33, 2.928, 16.669], [9.23, 5.932, 15.1], [5.575, 8.319, 22.936], [5.577, 1.318, 22.937], [1.316, 2.493, 18.685], [1.701, 8.317, 24.434], [9.383, 4.812, 24.475], [0.452, 6.681, 18.936], [10.83, 8.316, 22.959], [3.438, 10.075, 18.776], [0.515, 4.723, 17.507], [10.632, 3.573, 15.25], [1.701, 1.317, 24.434], [9.387, 1.312, 24.476], [2.387, 1.542, 15.53], [9.715, 6.565, 22.665], [4.144, 4.817, 24.472], [9.763, 8.584, 17.006], [5.888, 1.409, 20.599], [8.518, 6.766, 18.742], [0.665, 9.633, 16.681], [2.909, 4.238, 16.326], [4.583, 1.118, 19.104], [4.885, 1.532, 17.294], [6.532, 3.513, 18.718], [5.193, 1.545, 15.937], [7.756, 6.968, 14.629], [3.186, 10.115, 13.394], [5.14, 2.67, 15.189], [3.898, 6.544, 15.755], [3.207, 4.874, 20.564], [5.745, 9.494, 13.204], [5.885, 9.982, 18.895], [3.887, 2.984, 19.13], [9.235, 3.142, 19.063], [1.238, 5.968, 14.978], [8.113, 4.705, 17.36], [9.61, 5.076, 18.674], [0.787, 9.891, 18.815], [5.575, 0.308, 15.471], [2.323, 6.343, 16.549], [10.407, 1.14, 13.939], [6.851, 4.299, 17.591], [1.779, 0.739, 14.014]]}, "run_times": ["melt and quench of 2 cells with the learned potential PET-MAD, 64 runs (170 atoms): 2,084 to 5,626 s each on 4 vCPUs (AMD EPYC, Intel Xeon).", "r²SCAN relaxation, 126 runs (170 atoms): 123 to 1,141 s each on 16 vCPUs (AMD EPYC, Intel Xeon).", "HSE06 single point, 4 runs (170 atoms): 560 to 1,243 s each on 16 vCPUs (Intel Xeon)."]}